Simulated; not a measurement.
{"formula": "Zr12TiIn3", "space_group": "P4/mmm", "property": "Bader charges", "method": {"name": "r²SCAN, with Bader's analysis of the density", "program": "our DFT code", "known_error": "In our tests on over 100 crystals, our DFT code's and VASP's mean charges of an element differed by 0.01 e in the median, and by about 0.3 e at most, in perchlorates, where our DFT code's match a calculation with all the electrons."}, "notes": ["Sites are numbered by element in the order of the structure's list, and are given only where an element's atoms differ by 0.05 e or more.", "A Bader charge is not an oxidation state: in a salt it's usually smaller, and in an alloy it also counts how the atoms share the space.", "Our own script averages the atoms' charges, and gives any maximum of the density on a bond between two like atoms of a non-metal or metalloid to those atoms.", "Electrons between the atoms, as in an electride, count as an atom's unless the density has a maximum there."], "values": {"mean_charges_e": {"Zr": 0.35, "Ti": 0.25, "In": -1.49}, "charges_of_unlike_sites_e": {"Zr1": 0.26, "Zr2": 0.49, "Zr3": 0.46, "Zr4": 0.14, "Zr5": 0.5}, "mean_basin_volumes_Å3": {"Zr": 21.0, "Ti": 17.8, "In": 28.8}}, "structure": {"cell": {"a": 4.46, "c": 17.895}, "sites": [["Zr", "1a", 0, 0, 0], ["Zr", "1b", 0, 0, 0.5], ["Zr", "2g", 0, 0, 0.2519], ["Zr", "4i", 0, 0.5, 0.1221], ["Zr", "4i", 0, 0.5, 0.3752], ["Ti", "1c", 0.5, 0.5, 0], ["In", "1d", 0.5, 0.5, 0.5], ["In", "2h", 0.5, 0.5, 0.2494]], "relaxed_in": "r²SCAN", "starting_structure": "a calculated one from the Alexandria database"}, "ground_state": {"method": "r²SCAN", "program": "our DFT code", "energy_above_hull_meV_per_atom": 24, "magnetic_order": "none"}, "run_times": {"this_property": ["Our DFT code, r²SCAN single point with Bader charges (16 atoms, 676 k-points): 27 s on 16 vCPUs (AMD EPYC)."]}}